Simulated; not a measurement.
{"formula": "C7H3NO6U", "space_group": "P2_1/c", "property": "spin–orbit splittings at the band edges", "method": {"name": "r²SCAN with spin–orbit coupling", "program": "dft", "known_error": "In our tests on 11 semiconductors with no atom heavier than tellurium, r²SCAN's split-off energies were typically 5% under the measured ones (in Carrier and Wei, arXiv:cond-mat/0403409), while its gaps are usually too narrow, and its spin splittings have had only one test against measurement (Sakano et al., arXiv:1205.3005)."}, "notes": ["The bands, and so the gap, were made self-consistent with spin–orbit coupling, with no atom moved.", "The crystal has an inversion, which with time reversal keeps every level twofold, so no band's spins are split.", "The remaining notes are on the crystal's structure and ground state.", "Where empty 5f levels set the gap, that in r²SCAN+rVV10 can be far narrower than a hybrid functional's, and we haven't tested it against measurement.", "With spin–orbit coupling a gap in r²SCAN+rVV10 is usually too narrow, so it needn't be nearer the real one than the gap without."], "caution": "The crystal's structure or ground state is in some doubt; see the notes after the results.", "structure": {"cell": {"a": 6.387, "b": 15.485, "c": 10.752, "beta": 119.49}, "sites": [["U", "4e", 0.0907, 0.1641, 0.039], ["C", "4e", 0.0264, 0.537, 0.865], ["C", "4e", 0.0542, 0.6211, 0.9144], ["C", "4e", 0.2021, 0.0076, 0.7296], ["C", "4e", 0.3495, 0.1503, 0.7334], ["C", "4e", 0.3584, 0.5264, 0.6316], ["C", "4e", 0.3963, 0.0642, 0.7792], ["C", "4e", 0.4767, 0.7242, 0.7028], ["O", "4e", 0.0382, 0.125, 0.1761], ["O", "4e", 0.1484, 0.2066, 0.9058], ["O", "4e", 0.1789, 0.5639, 0.6264], ["O", "4e", 0.3033, 0.7184, 0.5776], ["O", "4e", 0.3474, 0.0456, 0.0741], ["O", "4e", 0.4735, 0.2082, 0.2234], ["N", "4e", 0.1299, 0.1765, 0.6336], ["H", "4e", 0.1801, 0.4944, 0.9023], ["H", "4e", 0.2268, 0.6461, 0.9943], ["H", "4e", 0.2332, 0.5588, 0.2656]], "relaxed_in": "r²SCAN+rVV10", "starting_structure": "a measured one from the Crystallography Open Database"}, "values": {"r²SCAN_gap_without_the_coupling_eV": 2.63, "r²SCAN_gap_with_the_coupling_eV": 2.36, "valence_top_at": "Γ", "conduction_bottom_at": "Γ", "valence_spin_splitting_meV": 0, "valence_spin_splitting_coefficient_α_eV_Å": 0, "conduction_spin_splitting_meV": 0, "conduction_spin_splitting_coefficient_α_eV_Å": 0}, "ground_state": {"method": "r²SCAN+rVV10", "program": "dft", "energy_above_hull_meV_per_atom": 199, "magnetic_order": "none"}, "notes_on_the_results": {"notes": ["Without the coupling, neither edge is a threefold level that lies clear of the other bands, so no split-off energy is given.", "The remaining notes are on the crystal's structure and ground state.", "The ground state's band edges weren't searched for again with spin–orbit coupling, so its gap with that may be too wide."]}, "run_times": {"this_property": ["r²SCAN single point, 2 runs (72 atoms): 14 s (12 k-points) and 42 s (48 k-points) on 16 vCPUs (Intel Xeon).", "r²SCAN single point with band energies, 2 runs (72 atoms, 12 k-points): 48 s (bands at 49 k-points) and 53 s (bands at 20 k-points) on 16 vCPUs (Intel Xeon).", "r²SCAN+SOC single point with band energies (72 atoms, 12 k-points, with a search for the band edges over many further k-points): 73 s on 16 vCPUs (Intel Xeon).", "Together these used 61 vCPU-minutes."]}}